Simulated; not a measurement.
{"property": "how strain changes a point defect's energies", "host": "rock-salt TiC", "formula": "TiC", "defect": "Cr on a site of Ti", "symbol": "Cr_Ti", "method": "Plane-wave PAW DFT, in a supercell of 128 sites with 6×6×6 k-points, Methfessel–Paxton smearing of 0.2 eV and the defect's own symmetry, at 0 K and without vibrations, dispersion or spin–orbit coupling. It started on that site and was rattled and relaxed, and no other site was searched. PBEsol relaxed the atoms to 0.005 eV/Å without strain, and to 0.01 at each strain of the series. r²SCAN and RPBE each moved the atoms again, without strain. Each method has its own lattice and elastic constants, and its cutoff's middle is 390 eV in PBEsol, 570 eV in r²SCAN and 390 eV in RPBE. Each relaxed cell was searched for lower electronic states of that symmetry. A strained one starts from the unstrained structure and magnetic order, so another form may come lower under strain. Dipoles come from the stress less the perfect supercell's, averaged over the defect's own symmetry.", "known_error": "On about 4×4×4 k-points the main method (PBEsol, or RPBE in Fe, Co and Ni) missed 63 measured volumes of solutes and vacancies in elemental metals by just over 25% of their mean size on average, with every clear sign right, which narrowly fails a mark that was set beforehand. It was worst in iron and for both vacancies that were checked, whose contractions came out about twice the measured ones. No compound was checked. The series' departures from straight lines depend on the k-mesh, and are unsure.", "definitions": "Strain and stress are positive in tension. The conventional cell's a lies along x and its b in the plane of x and y, and tensors are listed as xx, yy, zz, yz, xz and xy. The elastic dipole is minus the formation energy's slope in the strain, with the atoms' chemical potentials fixed. The relaxation volume is that energy's slope in the pressure, where 1 Å³ is 6.24 meV/GPa. It's the crystal's change of volume at a fixed number of sites. An atom's listed neighbours are only its nearest, and may leave out bonds that are over about a tenth longer. Under biaxial strain the crystal is a film on the named plane with a free face, and under uniaxial stress a bar along the named direction with free sides, both by linear elasticity.", "notes": ["At a biaxial strain of +2% in PBEsol, the defect may have changed its form, as its spin moved."], "host_crystal": {"space_group": "Fm-3m", "a_b_c_Å": {"PBEsol": [4.293, 4.293, 4.293], "r²SCAN": [4.328, 4.328, 4.328], "RPBE": [4.359, 4.359, 4.359]}, "volume_per_atom_Å3": {"PBEsol": 9.89, "r²SCAN": 10.13, "RPBE": 10.36}, "bulk_modulus_GPa": {"PBEsol": 268, "r²SCAN": 263, "RPBE": 238}, "elastic_constants_in_PBEsol_GPa": {"C11": 556, "C12": 124, "C44": 173}}, "structure_in_PBEsol": {"point_group_within_0.04_Å": "m-3m", "in_words": "One Cr has 6 C at 2.10 Å, and lies on a site of Ti, which in the perfect crystal has 6 neighbours at a mean 2.15 Å.", "nearest_atoms_Å": ["Cr 0.00 0.00 0.00", "C 2.10 0.00 0.00", "C 0.00 0.00 -2.10", "C 0.00 0.00 2.10", "C 0.00 -2.10 0.00", "C 0.00 2.10 0.00", "C -2.10 0.00 0.00"]}, "change_in_the_cell's_moment_μB": {"PBEsol": 0.0, "r²SCAN": 1.9, "RPBE": 1.1}, "guest's_moment_μB": {"PBEsol": 0.0, "r²SCAN": 1.8, "RPBE": 1.0}, "Bader_charges_and_volumes_in_PBEsol": "Cr +1.29 e and 8.4 Å³; the perfect host's C -1.66 e and 11.8 Å³; the perfect host's Ti +1.66 e and 8.0 Å³", "elastic_dipole_eV": {"PBEsol": [-6.8, -6.8, -6.8, 0.0, 0.0, 0.0], "r²SCAN": [-4.5, -4.5, -4.5, 0.0, 0.0, 0.0], "RPBE": [-5.6, -5.6, -5.6, 0.0, 0.0, 0.0]}, "relaxation_volume_Å3": {"PBEsol": -4.1, "r²SCAN": -2.8, "RPBE": -3.7}, "slopes_of_the_formation_energy": {"meV_per_%_of_biaxial_strain": {"(0 0 1)": {"PBEsol": 106, "r²SCAN": 69, "RPBE": 84}}, "meV_per_%_of_strain_under_uniaxial_stress": {"[1 0 0]": {"PBEsol": 43, "r²SCAN": 28, "RPBE": 34}}}, "agreement_of_the_methods": "Each of the defect's volumes and slopes has 3 methods. Of the 3 that aren't close to zero, they agree on every sign, and their range is a median 35% of the largest size.", "series_in_PBEsol": {"hydrostatic_pressure": {"volume_change_%": [-1.5, 0.0, 1.5], "pressure_GPa": [4.15, 0.0, -3.89], "defect": {"change_in_formation_energy_meV": [-104, 0, 100], "mean_distance_from_Cr_to_its_6_nearest_C_Å": [2.088, 2.099, 2.109]}}, "biaxial_strain_on_(0 0 1)": {"strain_%": [-2.0, -1.0, 0.0, 1.0, 2.0], "stress_GPa": [-14.02, -6.61, 0.0, 5.9, 11.16], "volume_change_per_unit_strain": 1.55, "defect": {"change_in_formation_energy_meV": [-233, -111, 0, 100, 186], "mean_distance_from_Cr_to_its_6_nearest_C_Å": [2.077, 2.088, 2.099, 2.11, 2.123]}}, "uniaxial_stress_along_[1 0 0]": {"strain_%": [-1.0, 0.0, 1.0], "stress_GPa": [-5.38, 0.0, 4.84], "volume_change_per_unit_strain": 0.64, "defect": {"change_in_formation_energy_meV": [-46, 0, 40], "mean_distance_from_Cr_to_its_6_nearest_C_Å": [2.094, 2.099, 2.103]}}}, "run_times": ["PBEsol relaxation, in the DFT code (128 atoms): 139 s on 32 vCPUs (Intel Xeon).", "PBEsol relaxation and search for lower states of the perfect supercell, in the DFT code (128 atoms): 54 s on 32 vCPUs (AMD EPYC).", "PBEsol relaxation and search for lower states, in the DFT code (128 atoms): 253 s on 32 vCPUs (AMD EPYC 9755).", "PBEsol relaxations and searches for lower states under strain of the perfect supercell, in the DFT code, 3 runs (128 atoms): 163 to 793 s each on 32 vCPUs (AMD EPYC).", "PBEsol relaxations and searches for lower states under strain, in the DFT code, 3 runs (128 atoms): 644 to 2,347 s each on 32 vCPUs (AMD EPYC, AMD EPYC 9755, Intel Xeon).", "r²SCAN relaxation and search for lower states of the perfect supercell, in the DFT code (128 atoms): 175 s on 32 vCPUs (Intel Xeon).", "r²SCAN relaxation and search for lower states, in the DFT code (128 atoms): 445 s on 32 vCPUs (Intel Xeon).", "RPBE relaxation and search for lower states of the perfect supercell, in the DFT code (128 atoms): 79 s on 32 vCPUs (AMD EPYC).", "RPBE relaxation and search for lower states, in the DFT code (128 atoms): 218 s on 32 vCPUs (Intel Xeon)."]}